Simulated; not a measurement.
{"formula": "Sr2ScF7", "space_group": "P2_1/c", "property": "vacancy", "of": {"defect": "Sr vacancy", "site": ["Sr", "4e", 0.2369, 0.0618, 0.3238], "charge": 0}, "method": {"name": "r²SCAN supercell, relaxed in a fixed cell", "program": "dft", "known_error": "In 25 pure metals the vacancy's energy was 0.3 eV from the measured one on average and up to 1.1 eV off, and five vacancies other than O's in compounds with a gap were 0.2 to 1.1 eV too low; no alloy or metallic compound was checked, and of magnetic compounds only two oxides, whose O vacancies were 0.3 and 0.9 eV too high."}, "notes": ["It is in a supercell of 120 atoms that repeats every 9.9 Å.", "In the compound the chemical potential of Sr is at most its element's, and wherever it is lower, the vacancy costs less by as much.", "Only the neutral defect was calculated, though in a crystal with a gap a charged one may cost less.", "An element's sites are numbered in the order in which the structure lists them.", "The remaining notes are on the crystal's structure and ground state.", "The gap of a halide in r²SCAN is typically 25 to 35% too narrow, by our tests."], "caution": "Some of these results are doubtful; see the notes after them.", "structure": {"cell": {"a": 5.426, "b": 12.186, "c": 8.233, "beta": 90.52}, "sites": [["Sr", "4e", 0.2369, 0.0618, 0.3238], ["Sr", "4e", 0.2366, 0.7204, 0.4469], ["Sc", "4e", 0.2791, 0.1257, 0.7854], ["F", "4e", 0.0156, 0.2457, 0.3048], ["F", "4e", 0.0166, 0.1048, 0.5918], ["F", "4e", 0.2029, 0.5381, 0.2893], ["F", "4e", 0.2067, 0.138, 0.0275], ["F", "4e", 0.3808, 0.574, 0.6279], ["F", "4e", 0.4905, 0.2309, 0.2963], ["F", "4e", 0.4908, 0.1051, 0.5762]], "relaxed_in": "r²SCAN", "starting_structure": "a calculated one from the Materials Project"}, "values": {"formation_energy_with_its_atom_put_in_its_element_eV": 14.91, "the_same_with_no_atom_moved_eV": 15.66, "element_as": "fcc Sr (space group Fm-3m, ferromagnetic in r²SCAN, unlike the real metal; the moments lower that metal by about 8 meV per Sr atom)", "change_of_net_moment_muB": 2.0}, "ground_state": {"method": "r²SCAN", "program": "dft", "energy_above_hull_meV_per_atom": 0, "magnetic_order": "none"}, "notes_on_the_results": {"notes": ["Those differ slightly, which adds to the error of any difference between the runs, and can by itself fail a check.", "Of the sites that DFT relaxed, the cheapest is Sr1.", "Relaxing moves the nearest atoms: 9 F by between 0.24 Å inwards and 0.38 Å outwards. The distances that shorten by 0.4 Å or more, to under 3.6 Å, are 1 F–Sr from 3.20 to 2.70 Å and 1 F–F from 2.87 to 2.05 Å.", "The crystal's gap in r²SCAN is 7.18 eV, and the vacancy leaves 1.0 empty states in it, about 1.4 eV above the valence band, and 1.0 empty states about 0.2 eV above the valence band. Its filled levels lie up to about 0.1 eV above the valence band.", "Many real oxides, nitrides and halides trap a hole on one or two anions beside a cation's vacancy, and a functional without exact exchange tends to spread it. So such a vacancy's empty levels may lie much deeper in the gap, and nothing here shows that it is a shallow acceptor.", "A learned potential (PET-OMat) gave DFT its first guesses, and found no other low minimum by pushing the atoms around this vacancy. From the undistorted crystal, DFT reached the same energy. Eight further starting structures for DFT had a new bond between two of the vacancy's anions. Those gave no clearly lower form. Also relaxed: Sr2, 0.21 eV higher (its largest move is F's 0.47 Å and its shortest new contact is F–Sr at 2.74 Å)."]}, "run_times": {"this_property": ["The learned potential PET-OMat, relaxations of a supercell with a vacancy (119 atoms, 2 defect positions): 1.8 min on 16 vCPUs (AMD EPYC).", "r²SCAN relaxation in a fixed cell, 31 runs (4 k-points): from 42 s (119 atoms, spin-polarised, 2 steps) to 5.0 min (119 atoms, spin-polarised, 14 steps) on 16 vCPUs (AMD EPYC), summing to 55 min.", "r²SCAN single point, 47 runs: from 11 s (40 atoms, 36 k-points) to 3.3 min (119 atoms, 12 k-points, spin-polarised) on 16 vCPUs, summing to 54 min.", "r²SCAN single point (40 atoms, 12 k-points): 12 s on 4 vCPUs (Intel Xeon).", "r²SCAN single point, 7 runs (119 atoms, 4 k-points, spin-polarised): 3.8 to 7.8 min each on 16 vCPUs (AMD EPYC), summing to 37 min.", "Together these used 39 vCPU-hours.", "Its runs, timed or not, include those on the perfect crystal, but not any shared ones behind its element's energy."]}}